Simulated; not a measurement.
{"formula": "Sc2Co2Cu", "space_group": "P4/mbm", "property": "magnetic ordering temperature, exchange couplings and magnons", "method": {"name": "r²SCAN linear response, with a classical Monte Carlo", "program": "The DFT code and UppASD 6.0.2"}, "notes": ["The spins are turned slightly, with all the electrons free to relax, and the energy is mapped on E = −Σ J e·e over pairs of unit vectors, so a positive J favours parallel spins.", "The Curie–Weiss temperature is much rougher than an ordering temperature, and can have the wrong sign where couplings compete.", "A coupling's neighbours are the number of such pairs that an atom of its first site has, on average.", "The remaining notes are on the crystal's structure and ground state.", "r²SCAN puts the magnetic metals Cr, Fe and Co too low in energy beside many of their compounds, so one that has been made can seem unstable, most of all where that element is among its competing phases.", "r²SCAN can give a metal moments that are too large, or that the real one lacks, and can choose the wrong order."], "caution": "Some of these results are doubtful; see the notes after them.", "values": {"curie_temperature_K": 459, "mean_field_temperature_K": 647, "curie_weiss_temperature_K": 647, "model_keeps_the_order": true, "magnon_bandwidth_meV": 815, "spin_wave_stiffness_meV_Å2": 1520, "exchange_stiffness_pJ_per_m": 12, "mean_spins_with_what_they_induce_μB": {"Co": 0.74}, "chief_couplings": [{"pair": "Co–Co", "distance_Å": 2.35, "neighbours": 1, "J_meV": 66.9}, {"pair": "Co–Co", "distance_Å": 3.53, "neighbours": 2, "J_meV": 30.9}, {"pair": "Co–Co", "distance_Å": 3.69, "neighbours": 4, "J_meV": 2.7}, {"pair": "Co–Co", "distance_Å": 4.24, "neighbours": 2, "J_meV": -6.9}, {"pair": "Co–Co", "distance_Å": 5.11, "neighbours": 8, "J_meV": 0.6}, {"pair": "Co–Co", "distance_Å": 5.22, "neighbours": 2, "J_meV": 5.9}, {"pair": "Co–Co", "distance_Å": 7.06, "neighbours": 2, "J_meV": 4.4}]}, "structure": {"cell": {"a": 6.614, "c": 3.531}, "sites": [["Sc", "4g", 0.1756, 0.6756, 0], ["Co", "4h", 0.3743, 0.8743, 0.5], ["Cu", "2b", 0, 0, 0.5]], "relaxed_in": "r²SCAN", "starting_structure": "a calculated one from the Alexandria database"}, "ground_state": {"method": "r²SCAN", "program": "dft", "energy_above_hull_meV_per_atom": 174, "magnetic_order": "ferromagnetic"}, "notes_on_the_results": {"notes": ["In this calculation it is a metal. The moment on Sc (0.35 μB) counts as induced, and not as a spin. Induced moments are by Hirshfeld's partitioning.", "All of one atom's couplings add up to: Co +167 meV. The model fades them out between 12 and 24 Å, and each sum is of the faded ones, though the chief couplings are given whole.", "In the model this order is stable against every small turn, so no spiral, canting or other order lies lower.", "Moments this small change their size as they turn, which the model leaves out, so the temperatures may be wrong by a factor of two or more.", "The magnons are from linear spin-wave theory without anisotropy. Their stiffness is the geometric mean of three principal values that run from 1400 to 1700 meV Å². The higher magnons would be broadened by the electrons' spin flips. The model holds these small moments at a fixed size, so its magnons may be far off.", "The response is on a k-mesh of 686 points, with a smearing of 0.1 eV.", "A metal's distant couplings converge slowly. In our test on 142 metals of up to 16 atoms, by the force theorem, a k-mesh 1.5 times as fine, with the couplings faded out by 36 Å, changed the mean-field temperature by a median 1%. It changed those stiffnesses and magnon speeds that we would give as values by a median 3%, and one in ten by over 14%, and it reversed the order's stability against small turns in 9 of the metals."]}, "run_times": {"this_property": ["r²SCAN single point (10 atoms, 90 k-points, spin-polarised, light settings): 24 s on 4 vCPUs (Intel Xeon).", "r²SCAN single point with exchange couplings (10 atoms, 686 k-points, spin-polarised): 7.6 min on 16 vCPUs (Intel Xeon).", "UppASD, classical Heisenberg Monte Carlo temperature scan with the model's ground state and spin waves (4 spins and 2,986 couplings per cell, supercells of some thousands of spins): 4.5 min on 4 vCPUs (AMD EPYC).", "Together these used 2.3 vCPU-hours."]}}